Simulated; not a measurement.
{"formula": "Au2Zn8In", "space_group": "C2/m", "property": "relaxed structure and formation energy", "method": {"name": "r²SCAN", "program": "dft", "known_error": "On alloys and other crystals with few anions or none in our tests, it missed measured formation enthalpies by 0.05 eV per atom and volumes by 1.5% on average. Its competing phases and elements may have used any of our builds. Put on one zero, their energies agreed within 0.13 meV per atom in nine of ten, but about one magnetic run in fifty ended in another state."}, "notes": ["The values with spin–orbit coupling rest on a further run, with no atom moved. All the others leave it out.", "The hull is built from a list of measured and predicted phases of these elements, in the same method. Most of those were relaxed by a learned potential and then loosely by DFT, which in a few left the potential's cell as it was.", "In our tests the cohesive energies of 22 transition metals missed by 0.4 eV per atom on average, and a compound carries its elements' errors in proportion.", "The states at the Fermi level are averaged over about 0.1 eV.", "A label such as Zn1 counts that element's sites, in the structure's order.", "The formation energy is relative to fcc Au, hcp Zn and tetragonal In.", "Our list of phases has no other structure of this formula, so none was compared."], "structure": {"cell": {"a": 12.657, "b": 5.717, "c": 5.174, "beta": 99.56}, "sites": [["Au", "4i", 0.244, 0, 0.2854], ["Zn", "4i", 0.2484, 0, 0.7951], ["Zn", "4i", 0.4319, 0, 0.1413], ["Zn", "8j", 0.0924, 0.2533, 0.4387], ["In", "2a", 0, 0, 0]], "relaxed_in": "r²SCAN", "before_relaxation": {"source": "a calculated one from the Alexandria database", "space_group": "C2/m", "cell": {"a": 12.814, "b": 5.958, "c": 5.139, "beta": 98.62}, "sites": [["Au", "4i", 0.2426, 0, 0.2971], ["Zn", "4i", 0.2301, 0, 0.7979], ["Zn", "4i", 0.4229, 0, 0.1169], ["Zn", "8j", 0.0919, 0.2659, 0.4298], ["In", "2a", 0, 0, 0]]}}, "values": {"formation_energy_eV_per_atom": -0.032, "energy_above_hull_meV_per_atom": 109, "cohesive_energy_eV_per_atom": 1.94, "band_gap_eV": 0.0, "states_at_fermi_level_per_eV_per_atom": 0.24, "unenhanced_sommerfeld_coefficient_mJ_per_K2_per_mol_of_atoms": 0.57, "density_g_per_cm3": 9.28, "volume_Å3_per_atom": 16.78, "magnetic_order": "none", "formation_energy_with_spin_orbit_eV_per_atom": -0.039, "band_gap_with_spin_orbit_eV": 0.0, "states_at_fermi_level_with_spin_orbit_per_eV_per_atom": 0.24, "dimensions_of_bonding": 3, "is_polar": false, "nearest_neighbours_Å": {"Zn–Zn": 2.44, "Au–Zn": 2.55, "Zn–In": 2.78}, "neighbours": {"Au": "9 Zn at 2.55 to 2.89 Å and 1 In at 3.19 Å", "Zn1": "4 Au (1 at 2.55, 1 at 2.63 and 2 at 2.89 Å), 5 Zn (1 at 2.69, 2 at 2.86 and 2 at 2.88 Å) and 1 In at 3.48 Å", "Zn2": "6 Zn at 2.44 to 2.73 Å, 1 Au at 2.61 Å and 2 In at 3.11 Å", "Zn3": "7 Zn at 2.52 to 2.90 Å, 2 Au at 2.63 and 2.71 Å and 1 In at 2.78 Å", "In": "10 Zn (4 at 2.78, 4 at 3.11 and 2 at 3.48 Å) and 2 Au at 3.19 Å"}, "shortest_distances_of_other_pairs_Å": {"Au–Au": 3.61}, "lowest_mixture_of_other_formulas": [{"formula": "AuZn3", "space_group": "Pm-3n", "share_of_atoms": 0.545, "formation_energy_eV_per_atom": -0.18, "structure_is_from": "the Materials Project"}, {"formula": "Zn", "share_of_atoms": 0.318}, {"formula": "AuIn2", "space_group": "Fm-3m", "share_of_atoms": 0.136, "formation_energy_eV_per_atom": -0.312, "structure_is_from": "the Materials Project"}], "energy_above_that_mixture_meV_per_atom": 109}, "notes_on_the_results": {"notes": ["DFT reaches this structure both by itself and after a learned potential has taken the relaxation's first steps. No distortion of lower symmetry was looked for, except any that an order of spins or orbitals brings, so the crystal may be unstable against one.", "No lower state came from starting with parallel spins."]}, "run_times": {"relaxation_and_ground_state": ["The learned potential PET-MAD, first guess at the structure, which DFT may not use (11 atoms): 18 s on 4 vCPUs (Intel Xeon).", "r²SCAN single point, 3 runs (11 atoms): from 15 s (50 k-points, spin-polarised) to 23 s (192 k-points, light settings) on 4 vCPUs (Intel Xeon), summing to 54 s.", "r²SCAN single point, 3 runs (11 atoms): from 6 s to 10 s (both of those: 192 k-points, spin-polarised, light settings) on 16 vCPUs (AMD EPYC), summing to 25 s.", "r²SCAN relaxation, 3 runs (11 atoms): from 7 s (90 k-points, 6 steps) to 27 s (504 k-points, 7 steps) on 16 vCPUs, summing to 46 s.", "r²SCAN single point with band energies (11 atoms, 280 k-points, bands at 350 k-points): 28 s on 16 vCPUs (Intel Xeon).", "r²SCAN single point with density of states (11 atoms, 120 k-points, 960-point k-mesh for the density of states): 10 s on 16 vCPUs (AMD EPYC).", "r²SCAN+SOC single point with density of states (11 atoms, 120 k-points, 960-point k-mesh for the density of states): 30 s on 16 vCPUs (AMD EPYC).", "Together these used 42 vCPU-minutes."]}}